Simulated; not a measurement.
{"formula": "Y3ScO6", "space_group": "Ia-3", "property": "a calculation that gave no result", "of": {"calculation": "a search for hops in a learned potential", "settings": {"ion": "O", "by": "interstitial"}}, "method": {"name": "a search for hops in a learned potential, for the crystal as relaxed in r²SCAN", "program": "UPET 0.3.1, and the DFT code"}, "notes": ["The remaining notes are on the crystal's structure and ground state.", "The gap in r²SCAN is typically 20 to 30% too narrow, by our tests."], "caution": "The crystal's structure or ground state is in some doubt; see the notes after the results.", "structure": {"cell": {"a": 10.421}, "sites": [["Y", "24d", 0.2856, 0, 0.25], ["Sc", "8a", 0, 0, 0], ["O", "48e", 0.0921, 0.1357, 0.6277]], "relaxed_in": "r²SCAN", "starting_structure": "an ordered model of a disordered alloy, made by putting other elements into a structure from the Materials Project or the Crystallography Open Database and relaxing it with the learned potential PET-OMat"}, "ground_state": {"method": "r²SCAN", "program": "dft", "energy_above_hull_meV_per_atom": 29, "magnetic_order": "none"}, "notes_on_the_results": {"notes": ["No barrier is given for interstitial O, since the search in the learned potential failed to reach the saddle of a hop that may decide the barrier, and a second search, in PET-OMat, gave no sound path either. So DFT had no sound path to calculate. The search ran in the learned potential PET-MAD, in a supercell of 80 atoms that repeats every 10.4 Å, with the crystal's lattice held. The interstitial and its saddles were then relaxed again in a cell of 320 atoms (18.1 Å), whose energies are given. The potential has no notion of charge. The interstitial can rest in several forms. Form A is at (0.25, 0.25, 0.25), with 6 Y at 2.48 Å and 6 O at 2.63 Å. Form B, which is 0.26 eV higher, is at (0.14, 0.14, 0.14), with 1 Sc at 2.09 Å and 3 Y at 2.23 Å. Form C, which is 1.62 eV higher, is a pair of O atoms 1.46 Å apart that share one O site. Energies are counted from the interstitial's lowest form. The interstitial's lowest hops are one from form A to form B, of 2.01 Å along ⟨111⟩, with its saddle at 0.61 eV; one from form A to form C, in which 2 atoms move together, by 1.66 and 0.76 Å, at 1.62 eV in the smaller cell. A saddle that is given only for the smaller cell couldn't be followed into the larger. Of 8 candidate hops, 2 were followed to a saddle. Halfway along, and roughly relaxed by the potential in the smaller cell, 2 hops whose saddles weren't reached lie at 0.90 eV and 1.11 eV. The search broke down there, so that is no result. Their bands had their highest images at 18.87 eV and 36.17 eV when given up, which is no result either. The search was then repeated with PET-OMat as the potential. As the potential relaxes them, without DFT, the hops that it followed to a saddle cross the crystal in all three directions at 1.64 eV, which fails a check and may be far off. That figure doesn't count as a value. Every barrier, place, length and energy here, but the perfect crystal's, comes from structures that the learned potential relaxed and DFT didn't. Fixed settings of the search for hops, unless a run says otherwise: BFGS relaxes the defect's forms to 0.015 eV/Å or for 150 steps, whichever comes first. A band starts with 5 to 9 images between its ends, and has springs of 1 eV/Å² and the improved tangent. FIRE moves it to 0.3 eV/Å or for 25 steps, and then, with its top image climbing and looser limits for the others, to 0.04 eV/Å or for 80 steps. A band that passes a resting place is split there. A top image that hasn't settled is then moved on its own, by BFGS. A hop is given up if its ends relax to other places, if over 0.12 eV/Å is left on its top image, or if an atom jumps over 2.2 Å between images. In a larger cell BFGS relaxes each form and saddle to 0.01 eV/Å or for 110 steps, with a saddle kept from moving along its band. Any band still running 120 minutes into the search is stopped, and so is any relaxation at 180 minutes. Within one search, any second potential only recalculates the energies, with no atom moved, and its figures aren't given here.", "The remaining notes are on the crystal's structure and ground state.", "The crystal lies 29 meV per atom above another structure of this formula, one built by analogy with a form of Ho₃ScO₆, in space group R-3."]}, "run_times": {"this_calculation": ["The learned potential PET-MAD, relaxations and nudged elastic bands for an interstitial's hops (81 atoms, at least 2 paths, minima and saddles relaxed again with 321 atoms): 14 min on 16 vCPUs (AMD EPYC).", "The learned potential PET-OMat, relaxations and nudged elastic bands for an interstitial's hops (81 atoms, at least 4 paths, minima and saddles relaxed again with 321 atoms): 5.0 min on 16 vCPUs (AMD EPYC).", "Together these used 5.1 vCPU-hours."]}}